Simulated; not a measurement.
{"formula": "Fr2KCrF6", "space_group": "Fm-3m", "property": "refractive index and optical absorption", "method": {"name": "r²SCAN+U by independent particles, moved to HSE06's gap, without excitons, local fields, phonons or spin–orbit coupling", "program": "dft", "known_error": "We have no test on magnets, and in our tests on 54 other crystals with direct gaps over 1.2 eV, it missed the refractive index measured below the gap by 3% on average."}, "notes": ["In a magnet one shift for all transitions is crude, and those within an ion's own shell, which colour many such crystals, are missing.", "The onsets share the error of HSE06's gap. In our tests on 44 magnetic insulators of 3d metals, HSE06 missed the measured gap, mostly an edge of absorption, by 0.7 eV on average, and was usually too wide.", "The remaining notes are on the crystal's structure and ground state.", "Nearly all the compounds of Fr from which the hull is built are copies of like elements' compounds, so a missing competing phase is likelier than usual.", "In our tests on five chlorides and bromides, the gap in r²SCAN with a U was up to 1.5 eV too narrow. We have tested no fluoride, whose gap may be several eV too narrow.", "r²SCAN+U can choose the wrong magnetic order, or give one to a crystal that really has none."], "caution": "The crystal's structure or ground state is in some doubt; see the notes after the results.", "structure": {"cell": {"a": 9.098}, "sites": [["Fr", "8c", 0.25, 0.25, 0.25], ["K", "4a", 0, 0, 0], ["Cr", "4b", 0.5, 0.5, 0.5], ["F", "24e", 0.2881, 0, 0]], "relaxed_in": "r²SCAN+U (U = 1 eV on Cr)", "starting_structure": "a guess, made by putting other elements into another crystal's structure, with its cell estimated from like compounds, by learned potentials and a fit to DFT's volumes"}, "values": {"refractive_index_at_long_wavelengths": 1.55, "electronic_permittivity": 2.41, "refractive_index_at_589_nm": 1.56, "abbe_number": 83, "onset_of_direct_absorption_at_1_per_μm_eV": 8.28, "onset_above_band_gap_eV": 2.41, "onset_of_direct_absorption_at_10_per_μm_eV": 8.46, "direct_absorption_at_589_nm_per_μm": 0, "efficiency_of_an_ideal_solar_cell_0.5_μm_thick_by_direct_absorption_percent": 0.0}, "ground_state": {"method": "r²SCAN+U", "program": "dft", "energy_above_hull_meV_per_atom": 0, "magnetic_order": "ferromagnetic", "kind_of_order_is_decided_in_this_method": false}, "notes_on_the_results": {"notes": ["Every transition is moved up by 1.74 eV, which makes the least direct gap 5.92 eV, as in HSE06. The band gap in HSE06 is 5.87 eV, and without phonons nothing is absorbed between the two.", "The transition across r²SCAN+U's least direct gap, at X, is forbidden or nearly so: its Kane energy 2|p|²/m is under 0.01 eV. The first transition at that point whose mean Kane energy is 1 eV or more lies 2.83 eV higher.", "Direct absorption that is under 1 per μm, but can still matter in a thick piece, begins at the least direct gap of 5.92 eV.", "Up to 13 eV, the mean ε₂, smoothed by 0.1 eV, has peaks of 0.83 at 8.8 eV, 3.7 at 9.7 eV, 2.6 at 11.1 eV and 2.5 at 12.0 eV.", "The remaining notes are on the crystal's structure and ground state.", "The magnetic order is undecided, since the lowest states are too close to rank with confidence."]}, "run_times": {"this_property": ["HSE06 single point with band energies (10 atoms, 3×3×3 k-mesh, bands at 3 k-points, spin-polarised): 15 s on 16 vCPUs (Intel Xeon).", "r²SCAN+U single point with independent-particle optics, 2 runs (10 atoms, 6×6×6 k-mesh, spin-polarised): 17 s (1 k-point for the optics, 26 empty bands) and 4.7 min (43 empty bands, k·p interpolation between the k-points) on 4 vCPUs.", "Together these used 24 vCPU-minutes."]}}